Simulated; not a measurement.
{"formula": "Ca2AgZn4Si3", "space_group": "P-4m2", "property": "orbital make-up of the electronic states", "method": {"name": "r²SCAN, with Löwdin's projections of the states", "program": "our DFT code", "known_error": "In our tests on 61 crystals, our DFT code and VASP agreed within 0.05 eV on a centre and 1 point on a share nine times in ten, but another choice of orbitals often changes a share by 10 to 60% of itself, and typically moves a centre by 0.1 eV, or by 0.3 for an early metal's d and 0.7 for a metal's p."}, "notes": ["Our DFT code projects the states on free atoms' orbitals, made orthogonal by Löwdin's method, and our own script averages over energy, so counts and shares are approximate.", "A shell's centre is the mean energy of the middle 80% of its filled states, over all its element's atoms, and its marks are the means around their 10% and 90% points. Its count includes its share of the bonds, so a formally empty shell has one too.", "In our tests against measurement (in arXiv:1505.05245 and arXiv:2007.11150), r²SCAN put the d states of Zn and Cd 1.6 to 3.2 eV too high.", "Energies are from the Fermi level, and states are counted down to −12 eV, or −17 for Zn 3d and Si 3p. A shell may have gaps between its marks, so its centre is a mean and needn't be a level. Weight in a distant band can pull a mark far out, and the centre too.", "Densities of states are of both spins, and are converged to about 5%, except beside narrow peaks and in dips. Those at the Fermi level are averaged over about 0.1 eV, so beside a steep edge they take in its tail.", "The rest of the states lies in shells that aren't named, such as most elements' outer s, or in no orbital, as between the atoms. Most metals' empty p shells aren't projected on, so their neighbours' counts and shares take in part of that weight.", "The empty d shell of Ca is projected on for the shares, and not for the counts.", "The d shell of Ca is wide enough to take in part of the neighbours' states, so its weight at the Fermi level can be too high."], "values": {"filled_shells": {"Ag 4d": {"electrons_per_atom": 9.8, "centre_eV": -5.3, "lower_mark_eV": -6.7, "upper_mark_eV": -4.1}, "Zn 3d": {"electrons_per_atom": 10.0, "centre_eV": -7.81, "lower_mark_eV": -8.2, "upper_mark_eV": -7.4}, "Si 3p": {"electrons_per_atom": 4.0, "centre_eV": -3.0, "lower_mark_eV": -6.6, "upper_mark_eV": -0.8}}, "states_at_the_fermi_level_per_eV_per_atom": 0.23, "mean_states_per_eV_per_atom_in_ranges_from_the_fermi_level": {"−1.5 to 0 eV": 0.33, "−0.3 to 0 eV": 0.24, "0 to 0.3 eV": 0.26, "0 to 1.5 eV": 0.2}, "shares_at_the_fermi_level_percent": {"Si 3p": 40, "Ca 3d": 21, "Ag 4d": 2, "Zn 3d": 2, "the rest": 35}, "states_at_the_fermi_level_per_eV_per_atom_of_its_element": {"Ca 3d": 0.25, "Ag 4d": 0.045, "Zn 3d": 0.011, "Si 3p": 0.3}}, "structure": {"cell": {"a": 4.116, "c": 10.732}, "sites": [["Ca", "2g", 0, 0.5, 0.256], ["Ag", "1a", 0, 0, 0], ["Zn", "1c", 0.5, 0.5, 0.5], ["Zn", "1d", 0, 0, 0.5], ["Zn", "2g", 0, 0.5, 0.8579], ["Si", "1b", 0.5, 0.5, 0], ["Si", "2g", 0, 0.5, 0.6355]], "relaxed_in": "r²SCAN", "starting_structure": "a calculated one from the Alexandria database"}, "ground_state": {"method": "r²SCAN", "program": "our DFT code", "energy_above_hull_meV_per_atom": 38, "magnetic_order": "none"}, "notes_on_the_results": {"notes": ["Within 1.5 eV of the Fermi level the density of states, per eV and atom and averaged over about 0.1 eV, is highest (0.39) at −1.30 eV. Within 1.5 eV of the Fermi level it is lowest (0.11) at +0.90 eV."]}, "run_times": {"this_property": ["Our DFT code, r²SCAN single point with density of states, 2 runs (10 atoms, 324 k-points, 1,536-point k-mesh for the density of states): 25 to 27 s each on 16 vCPUs (AMD EPYC).", "Of these, the runs added for the analysis of the shells (methods run: r²SCAN) used 6.7 vCPU-minutes.", "Of these, the runs added for the analysis of the Fermi level (methods run: r²SCAN) used 7.2 vCPU-minutes.", "A calculation may also rest on runs that weren't added for it."]}}